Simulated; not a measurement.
{"material": "NbCr₂ on 4H-SiC(000-1)", "family": "contacts to silicon carbide", "design": {"semiconductor": "4H-SiC", "face": "(000-1)", "contact": "NbCr2"}, "name": "NbCr₂ on 4H-SiC(000-1)", "semiconductor": "4H-SiC", "semiconductor_face": "(000-1)", "contact": "NbCr2", "contact_structure": "relaxed from COD 1524739", "contact_space_group": "Fd-3m", "spin": "none, so any magnetic order is left out", "terminating_element": null, "segregated_element": null, "method": "Periodic cells of alternating semiconductor and contact, each with two interfaces and its own orientation of the contact, which takes the strain. The learned potential PET-MAD chose each cell's endings and arrangement. Our DFT code then relaxed all but the semiconductor's middle in r²SCAN (PAW, 480 eV). A barrier joins r²SCAN's Fermi level to the bulk's HSE06 band edges through the electrostatic potential in that middle, with spin–orbit coupling in the valence edge. It is the named face's, and the interface energy is the mean of that face's and the opposite one's. The interface energy is against the bulk semiconductor and the strained contact, whose strain energy is the learned potential's, at the chemical potentials given, which are in the middle of any range that is left free, and against the pure element for any added atoms. That with no reservoir has each cell at the potentials that favour it least, of those that the two crystals allow. A relaxation has settled once its forces are under 0.12 eV/Å and the next step promises under 0.03 eV, or once they are under 0.35 eV/Å and two steps have gained under 0.03 eV.", "check_against_measurements": {"summary": "This method failed its comparison with measurements on such contacts. Against 8 published barriers of cleanly laid or reacted contacts on bare 6H-SiC, it was 0.39 eV off (root mean square), and 0.18 eV too high on average. Seven more, on oxygen-covered 3C-SiC, were 0.71 eV too low. Over all 15, the difference between two contacts was 0.51 eV off, which is worse than the 0.41 eV of predicting none, and had the right sign in only 12 of 23 pairs that differ by 0.2 eV or more. Most compounds, and interface energies, are unchecked. The calculated gaps are 0.11 to 0.14 eV under the measured ones in Hara's thesis (Kyoto University). So these values are this method's, and aren't known to be a real contact's.", "properties": {}}, "notes": ["with one cell, the barrier is that of the arrangement found, and another search could give a different one", "on this polar face the barrier is rough, as the potential's slope in the semiconductor's middle is followed in a straight line to the face", "every interface is clean and at 0 K; the search lets the outer 3 to 4 Å of each crystal mix, which for a reactive metal can take up most or all of the contact, as that may be only 11 Å thick", "the search is short and can miss the lowest arrangement, and the barriers have no image lowering or band bending", "the k-mesh is shifted to leave out the zone's centre, so states at a band's very edge aren't sampled; a negative barrier means that the Fermi level lies in the band, and its size is rough", "VASP supplied the band edges' small steps from the k-mesh to the true extrema, and the spin–orbit shift", "the search could add or remove outer atoms, so the element that meets the contact needn't be the one that usually ends this face"], "electron_barrier_eV": 1.34, "hole_barrier_eV": 1.8, "hse06_band_gap_eV": 3.14, "interface_energy_J_per_m2": 1.82, "interface_energy_with_no_reservoir_J_per_m2": 1.88, "values_are": "means over the cells", "cells_without_a_result": 0, "barrier_standard_error_eV": 0.27, "barrier_standard_error_is": "from the 0.27 eV by which such a contact's cells usually scatter", "chemical_potentials_against_the_elements_eV": {"Si": -0.36, "C": -0.36, "Nb": -0.04, "Cr": -0.02}, "cells": [{"contact_face": "(111)", "contact_strains_percent": [-3.9, -3.9], "area_angstrom2": 57.4, "formula": "C52Cr37Nb22Si53", "electron_barrier_eV": 1.34, "hole_barrier_eV": 1.8, "interface_energy_J_per_m2": 1.82, "rough_electron_barrier_at_the_opposite_face_eV": 1.37, "k_mesh": [4, 4, 1], "largest_force_eV_per_angstrom": 0.104, "relaxation_settled": true, "thickest_mixed_layer_angstrom": 0.5, "contact_atoms": 59, "contact_atoms_over_3.6_angstrom_from_the_semiconductors": 31, "structure_from_the_learned_potential": {"lattice_angstrom": [[6.152, 5.327, 0.0], [-7.689, 2.664, 0.0], [-4.683, -1.112, 33.041]], "species": ["Cr", "Cr", "Cr", "Cr", "Cr", "Cr", "Cr", "Cr", "Cr", "Nb", "Nb", "Nb", "Cr", "Cr", "Cr", "Nb", "Nb", "Nb", "C", "C", "C", "Cr", "Si", "Si", "Si", "Si", "Si", "C", "Si", "Si", "C", "C", "C", "C", "C", "C", "Si", "Si", "Si", "Si", "Si", "Si", "Si", "C", "C", "C", "C", "C", "C", "C", "Si", "Si", "Si", "Si", "Si", "Si", "Si", "C", "C", "C", "C", "C", "C", "C", "Si", "Si", "Si", "Si", "Si", "Si", "Si", "C", "C", "C", "C", "C", "C", "C", "Si", "Si", "Si", "Si", "Si", "Si", "Si", "C", "C", "C", "C", "C", "C", "C", "Si", "Si", "Si", "Si", "Si", "Si", "Si", "C", "C", "C", "C", "C", "C", "C", "Si", "Si", "Si", "Si", "Si", "Si", "Si", "C", "C", "C", "C", "C", "C", "C", "Nb", "Si", "Si", "Si", "Si", "Nb", "Nb", "Nb", "Cr", "Cr", "Cr", "Cr", "Cr", "Cr", "Cr", "Cr", "Cr", "Nb", "Nb", "Nb", "Cr", "Cr", "Cr", "Nb", "Nb", "Nb", "Cr", "Cr", "Cr", "Cr", "Cr", "Cr", "Cr", "Cr", "Cr", "Nb", "Nb", "Nb", "Cr", "Cr", "Cr", "Nb", "Nb", "Nb"], "cartesian_positions_angstrom": [[-4.281, 4.19, -12.987], [-2.77, 2.413, -13.001], [-1.929, 4.609, -13.01], [1.848, 3.314, -12.996], [2.604, 5.582, -12.98], [0.329, 5.103, -12.948], [-1.202, 0.664, -12.958], [1.1, 1.118, -12.91], [-1.184, 6.903, -12.939], [4.214, 3.778, -11.703], [-0.427, 2.784, -11.438], [-5.13, 2.101, -11.37], [-2.934, 3.655, -10.848], [1.674, 4.605, -10.858], [0.091, 0.27, -10.681], [-2.615, 1.176, -10.31], [-0.882, 5.492, -10.353], [2.337, 2.166, -10.107], [-3.073, 5.202, -9.874], [1.386, 6.149, -9.724], [0.469, 3.567, -9.709], [4.665, 4.368, -9.357], [-3.051, 3.551, -8.105], [1.515, 6.204, -7.884], [0.08, 3.543, -7.9], [-1.501, 0.906, -7.834], [-6.244, 3.503, -7.952], [-3.083, 1.788, -7.311], [-1.481, 6.215, -7.768], [3.034, 3.592, -7.79], [-1.515, 4.4, -7.313], [-4.638, 4.417, -7.387], [0.006, 1.795, -7.213], [4.627, 4.43, -7.198], [0.031, 7.119, -7.197], [1.529, 4.473, -7.161], [0.002, 1.782, -5.339], [1.534, 4.452, -5.31], [-4.626, 4.427, -5.408], [4.616, 4.435, -5.325], [-3.074, 1.786, -5.388], [-1.538, 4.424, -5.384], [0.011, 7.115, -5.325], [-6.149, 3.562, -4.721], [3.075, 3.536, -4.73], [-3.084, 3.556, -4.759], [-1.532, 6.206, -4.727], [-1.542, 0.89, -4.727], [-0.007, 3.554, -4.713], [1.549, 6.229, -4.713], [-6.152, 3.552, -2.832], [3.076, 3.552, -2.832], [-3.076, 3.552, -2.832], [-1.538, 6.215, -2.832], [-1.538, 0.888, -2.832], [0.0, 3.552, -2.832], [1.538, 6.215, -2.832], [-4.614, 2.664, -2.209], [-3.076, 5.327, -2.209], [-1.538, 2.664, -2.209], [0.0, 5.327, -2.209], [0.0, 0.0, -2.209], [1.538, 2.664, -2.209], [3.076, 5.327, -2.209], [-4.614, 2.664, -0.315], [-3.076, 5.327, -0.315], [-1.538, 2.664, -0.315], [0.0, 5.327, -0.315], [0.0, 0.0, -0.315], [1.538, 2.664, -0.315], [3.076, 5.327, -0.315], [-6.152, 3.552, 0.315], [3.076, 3.552, 0.315], [-3.076, 3.552, 0.315], [-1.538, 6.215, 0.315], [-1.538, 0.888, 0.315], [0.0, 3.552, 0.315], [1.538, 6.215, 0.315], [-6.152, 3.552, 2.203], [3.076, 3.552, 2.203], [-3.076, 3.552, 2.203], [-1.538, 6.215, 2.203], [-1.538, 0.888, 2.203], [0.0, 3.552, 2.203], [1.538, 6.215, 2.203], [0.0, 1.776, 2.826], [1.538, 4.44, 2.826], [-4.614, 4.44, 2.826], [4.614, 4.44, 2.826], [-3.076, 1.776, 2.826], [-1.538, 4.44, 2.826], [0.0, 7.103, 2.826], [0.0, 1.768, 4.71], [1.538, 4.439, 4.708], [-4.602, 4.432, 4.731], [4.62, 4.443, 4.71], [-3.076, 1.788, 4.73], [-1.549, 4.433, 4.731], [-0.007, 7.106, 4.71], [-6.145, 3.554, 5.347], [3.086, 3.555, 5.327], [-3.076, 3.55, 5.451], [-1.539, 6.208, 5.347], [-1.544, 0.891, 5.346], [-0.002, 3.54, 5.327], [1.529, 6.221, 5.326], [1.519, 6.24, 7.19], [3.11, 3.551, 7.192], [-0.014, 3.518, 7.192], [-1.56, 0.864, 7.23], [-1.509, 6.206, 7.23], [-6.16, 3.578, 7.232], [-3.076, 3.549, 7.423], [-7.69, 2.661, 7.778], [3.053, 5.344, 7.83], [-0.004, 5.296, 7.831], [1.565, 2.672, 7.832], [-4.681, 2.655, 7.946], [-1.5, 2.606, 7.947], [-3.046, 5.384, 7.948], [1.538, 4.438, 9.343], [-7.688, 2.662, 9.672], [-4.979, 1.864, 9.748], [-0.673, 2.748, 9.748], [-3.589, 6.034, 9.748], [-0.984, 5.359, 10.179], [3.593, 6.159, 10.18], [2.0, 1.794, 10.185], [5.118, 4.432, 11.724], [-0.256, 1.334, 11.724], [-0.254, 7.536, 11.728], [-1.848, 3.137, 11.773], [-4.05, 2.683, 11.774], [-3.337, 4.82, 11.775], [1.311, 5.761, 11.798], [0.5, 3.576, 11.797], [2.799, 3.968, 11.804], [-1.033, 5.338, 13.291], [-2.548, 0.881, 13.291], [-5.651, 4.422, 13.292], [1.02, 7.091, 13.848], [-3.594, 6.215, 13.851], [-0.508, 2.66, 13.842], [1.536, 4.435, 14.367], [-3.079, 3.547, 14.374], [-1.541, 7.986, 14.324], [-5.386, 3.084, 15.899], [3.84, 4.885, 15.914], [-0.775, 4.002, 15.911], [-0.007, 6.206, 15.912], [-4.627, 5.316, 15.919], [-1.531, 1.78, 15.894], [2.314, 6.65, 15.914], [-2.327, 5.772, 15.904], [0.77, 2.212, 15.901], [1.538, 4.435, 17.466], [-3.088, 3.551, 17.456], [-7.694, 2.654, 17.43], [-5.638, 4.417, 17.964], [3.59, 6.22, 17.973], [-1.05, 5.323, 17.969], [1.028, 7.07, 18.524], [-3.619, 6.227, 18.544], [-0.496, 2.661, 18.474]]}, "structure_relaxed_in_r2scan": {"lattice_angstrom": [[6.152, 5.327, 0.0], [-7.689, 2.664, 0.0], [-4.613, -1.108, 33.059]], "species": ["Cr", "Cr", "Cr", "Cr", "Cr", "Cr", "Cr", "Cr", "Cr", "Nb", "Nb", "Nb", "Cr", "Cr", "Cr", "Nb", "Nb", "Nb", "C", "C", "C", "Cr", "Si", "Si", "Si", "Si", "Si", "C", "Si", "Si", "C", "C", "C", "C", "C", "C", "Si", "Si", "Si", "Si", "Si", "Si", "Si", "C", "C", "C", "C", "C", "C", "C", "Si", "Si", "Si", "Si", "Si", "Si", "Si", "C", "C", "C", "C", "C", "C", "C", "Si", "Si", "Si", "Si", "Si", "Si", "Si", "C", "C", "C", "C", "C", "C", "C", "Si", "Si", "Si", "Si", "Si", "Si", "Si", "C", "C", "C", "C", "C", "C", "C", "Si", "Si", "Si", "Si", "Si", "Si", "Si", "C", "C", "C", "C", "C", "C", "C", "Si", "Si", "Si", "Si", "Si", "Si", "Si", "C", "C", "C", "C", "C", "C", "C", "Nb", "Si", "Si", "Si", "Si", "Nb", "Nb", "Nb", "Cr", "Cr", "Cr", "Cr", "Cr", "Cr", "Cr", "Cr", "Cr", "Nb", "Nb", "Nb", "Cr", "Cr", "Cr", "Nb", "Nb", "Nb", "Cr", "Cr", "Cr", "Cr", "Cr", "Cr", "Cr", "Cr", "Cr", "Nb", "Nb", "Nb", "Cr", "Cr", "Cr", "Nb", "Nb", "Nb"], "cartesian_positions_angstrom": [[-4.322, 4.201, -12.985], [-2.831, 2.43, -12.965], [-2.014, 4.607, -12.996], [1.782, 3.318, -12.984], [2.565, 5.558, -12.969], [0.253, 5.106, -12.965], [-1.28, 0.655, -12.962], [1.035, 1.119, -12.88], [-1.235, 6.88, -12.958], [4.166, 3.758, -11.685], [-0.53, 2.802, -11.443], [-5.155, 2.068, -11.399], [-2.98, 3.658, -10.776], [1.636, 4.584, -10.903], [0.039, 0.235, -10.739], [-2.692, 1.086, -10.302], [-0.921, 5.481, -10.388], [2.289, 2.185, -10.225], [-3.1, 5.204, -9.835], [1.308, 6.113, -9.74], [0.458, 3.492, -9.726], [4.713, 4.373, -9.337], [-3.052, 3.566, -8.087], [1.512, 6.204, -7.89], [0.08, 3.532, -7.907], [-1.497, 0.911, -7.844], [-6.228, 3.516, -7.977], [-3.082, 1.794, -7.315], [-1.452, 6.213, -7.766], [3.046, 3.589, -7.807], [-1.504, 4.401, -7.301], [-4.621, 4.428, -7.353], [0.011, 1.787, -7.219], [4.646, 4.428, -7.195], [0.042, 7.13, -7.199], [1.541, 4.466, -7.182], [0.007, 1.78, -5.344], [1.538, 4.45, -5.323], [-4.621, 4.431, -5.395], [4.619, 4.433, -5.326], [-3.074, 1.785, -5.383], [-1.53, 4.423, -5.379], [0.017, 7.118, -5.329], [-6.147, 3.56, -4.715], [3.078, 3.541, -4.722], [-3.077, 3.555, -4.748], [-1.528, 6.207, -4.724], [-1.54, 0.89, -4.726], [0.0, 3.553, -4.71], [1.55, 6.225, -4.71], [-6.152, 3.552, -2.832], [3.076, 3.552, -2.832], [-3.076, 3.552, -2.832], [-1.538, 6.215, -2.832], [-1.538, 0.888, -2.832], [0.0, 3.552, -2.832], [1.538, 6.215, -2.832], [-4.614, 2.664, -2.209], [-3.076, 5.327, -2.209], [-1.538, 2.664, -2.209], [0.0, 5.327, -2.209], [0.0, 0.0, -2.209], [1.538, 2.664, -2.209], [3.076, 5.327, -2.209], [-4.614, 2.664, -0.315], [-3.076, 5.327, -0.315], [-1.538, 2.664, -0.315], [0.0, 5.327, -0.315], [0.0, 0.0, -0.315], [1.538, 2.664, -0.315], [3.076, 5.327, -0.315], [-6.152, 3.552, 0.315], [3.076, 3.552, 0.315], [-3.076, 3.552, 0.315], [-1.538, 6.215, 0.315], [-1.538, 0.888, 0.315], [0.0, 3.552, 0.315], [1.538, 6.215, 0.315], [-6.152, 3.552, 2.203], [3.076, 3.552, 2.203], [-3.076, 3.552, 2.203], [-1.538, 6.215, 2.203], [-1.538, 0.888, 2.203], [0.0, 3.552, 2.203], [1.538, 6.215, 2.203], [0.0, 1.776, 2.826], [1.538, 4.44, 2.826], [-4.614, 4.44, 2.826], [4.614, 4.44, 2.826], [-3.076, 1.776, 2.826], [-1.538, 4.44, 2.826], [0.0, 7.103, 2.826], [0.001, 1.769, 4.716], [1.537, 4.44, 4.707], [-4.607, 4.433, 4.733], [4.618, 4.444, 4.716], [-3.074, 1.786, 4.733], [-1.548, 4.436, 4.733], [-0.007, 7.106, 4.716], [-6.149, 3.553, 5.354], [3.08, 3.556, 5.321], [-3.077, 3.552, 5.437], [-1.54, 6.212, 5.353], [-1.541, 0.891, 5.353], [0.0, 3.545, 5.321], [1.531, 6.219, 5.322], [1.521, 6.228, 7.193], [3.094, 3.557, 7.192], [-0.005, 3.531, 7.192], [-1.561, 0.867, 7.248], [-1.51, 6.206, 7.248], [-6.161, 3.58, 7.249], [-3.077, 3.551, 7.401], [-7.693, 2.662, 7.81], [3.05, 5.34, 7.843], [0.0, 5.299, 7.842], [1.558, 2.677, 7.844], [-4.668, 2.643, 7.929], [-1.495, 2.629, 7.921], [-3.069, 5.382, 7.92], [1.54, 4.434, 9.404], [-7.677, 2.658, 9.689], [-4.896, 1.907, 9.73], [-0.773, 2.794, 9.725], [-3.573, 5.933, 9.724], [-0.932, 5.369, 10.275], [3.584, 6.113, 10.282], [1.979, 1.82, 10.269], [5.107, 4.422, 11.7], [-0.253, 1.355, 11.704], [-0.228, 7.529, 11.714], [-1.842, 3.116, 11.778], [-4.062, 2.694, 11.781], [-3.311, 4.819, 11.77], [1.316, 5.755, 11.818], [0.522, 3.58, 11.799], [2.798, 3.964, 11.816], [-1.033, 5.357, 13.328], [-2.516, 0.87, 13.333], [-5.665, 4.408, 13.323], [1.039, 7.092, 13.847], [-3.593, 6.202, 13.844], [-0.502, 2.663, 13.833], [1.544, 4.436, 14.369], [-3.069, 3.541, 14.353], [-1.538, 7.97, 14.33], [-5.376, 3.077, 15.905], [3.85, 4.884, 15.936], [-0.764, 4.002, 15.916], [-0.004, 6.202, 15.925], [-4.624, 5.309, 15.922], [-1.512, 1.779, 15.908], [2.338, 6.648, 15.92], [-2.323, 5.769, 15.917], [0.773, 2.205, 15.908], [1.555, 4.438, 17.491], [-3.086, 3.555, 17.483], [-7.682, 2.649, 17.472], [-5.63, 4.436, 17.991], [3.58, 6.222, 18.022], [-1.029, 5.309, 18.004], [1.033, 7.072, 18.519], [-3.595, 6.224, 18.55], [-0.489, 2.654, 18.435]]}}], "notes_on_the_results": {"notes": ["the search could add or remove atoms at the chemical potentials given, as if from a reservoir, and the interface energy includes what that gained; had the two crystals been their only source, with pure elements left over, the same cells would give 1.88 J/m², or less if those elements reacted in turn"]}, "run_times": ["structure search with the learned potential PET-MAD, 2 runs (164 to 225 atoms): 1,047 to 1,208 s each on 16 vCPUs (AMD EPYC).", "r²SCAN relaxation in our DFT code (164 atoms): 306 s on 16 vCPUs (Intel Xeon).", "r²SCAN single point in our DFT code (164 atoms): 673 s on 16 vCPUs (AMD EPYC)."]}